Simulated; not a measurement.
{"series": "Responses to fields and strains: HfO2 with n Ta on cation sites and n N on anion sites, in a cell of 32 formula units, stress-free", "what_changes": "the number n", "about": "These values are gathered from the members' own records, and the series may have further members that aren't given here. A pair of members is compared in the methods that have both. The methods disagree on it if two put it in opposite orders, each by more than any stated margin, and it's otherwise too close to tell if one is within that margin. Signs are counted likewise. A percentage is null where the mean size is within the margin. Agreement between methods doesn't show that they're right.", "quantities": [{"quantity": "the polar phase's mean static permittivity", "methods_and_checks": ["DFT, for one domain at 0 K, from structures that the learned potential PET-MAD proposed. Each functional has its own relaxations. Against measurements, the static permittivity of stress-free cells in r²SCAN+rVV10 had errors of −31 to +145% (8 values) in HfO2 and its alloys and −11 to +27% (6 values) in ZrO2 and its alloys."], "members": [{"member": "n = 0 (Hf32O64)", "r²SCAN+rVV10": 20.9, "r²SCAN": 21.6, "PBEsol": 22.3, "LDA": 21.1, "HSE06": 20.8}, {"member": "n = 1 (Hf31TaO63N)", "r²SCAN+rVV10": 21.4, "r²SCAN": 22.1, "PBEsol": 22.7, "LDA": 21.5, "HSE06": 21.2}, {"member": "n = 2 (Hf30Ta2O62N2)", "r²SCAN+rVV10": 21.9, "r²SCAN": 22.6, "PBEsol": 23.2, "LDA": 21.9, "HSE06": 21.8}, {"member": "n = 4 (Hf28Ta4O60N4)", "r²SCAN+rVV10": 22.6, "r²SCAN": 23.5, "PBEsol": 24.0, "LDA": 22.7, "HSE06": 22.5}], "agreement": {"margin": 0.2, "all methods": {"on_each_member's_sign": {"agree": 4, "disagree": 0}, "on_each_pair's_order": {"agree": 6, "disagree": 0}}, "r²SCAN against r²SCAN+rVV10": {"on_each_member's_sign": {"agree": 4, "disagree": 0}, "on_each_pair's_order": {"agree": 6, "disagree": 0}, "mean_difference": 0.75, "mean_absolute_difference_as_percent_of_the_mean_size": 3.5, "mean_absolute_difference_in_changes_between_members_as_percent_of_their_mean_size": 10.7}, "PBEsol against r²SCAN+rVV10": {"on_each_member's_sign": {"agree": 4, "disagree": 0}, "on_each_pair's_order": {"agree": 6, "disagree": 0}, "mean_difference": 1.35, "mean_absolute_difference_as_percent_of_the_mean_size": 6.2, "mean_absolute_difference_in_changes_between_members_as_percent_of_their_mean_size": 7.1}, "LDA against r²SCAN+rVV10": {"on_each_member's_sign": {"agree": 4, "disagree": 0}, "on_each_pair's_order": {"agree": 6, "disagree": 0}, "mean_difference": 0.1, "mean_absolute_difference_as_percent_of_the_mean_size": 0.5, "mean_absolute_difference_in_changes_between_members_as_percent_of_their_mean_size": 10.7}, "HSE06 against r²SCAN+rVV10": {"on_each_member's_sign": {"agree": 4, "disagree": 0}, "on_each_pair's_order": {"agree": 6, "disagree": 0}, "mean_difference": -0.125, "mean_absolute_difference_as_percent_of_the_mean_size": 0.6, "mean_absolute_difference_in_changes_between_members_as_percent_of_their_mean_size": 5.4}}}, {"quantity": "the polar phase's e33, in C/m²", "methods_and_checks": ["DFT, for one domain at 0 K, from structures that the learned potential PET-MAD proposed. Each functional has its own relaxations. Signs are for an axis along the polarisation, as counted from the fluorite structure. This quantity wasn't checked against measurements in HfO2 or ZrO2."], "members": [{"member": "n = 0 (Hf32O64)", "r²SCAN+rVV10": -1.4, "r²SCAN": -1.27, "PBEsol": -1.34, "LDA": -1.47, "HSE06": -1.3}, {"member": "n = 1 (Hf31TaO63N)", "r²SCAN+rVV10": -1.36, "r²SCAN": -1.25, "PBEsol": -1.29, "LDA": -1.42, "HSE06": -1.28}, {"member": "n = 2 (Hf30Ta2O62N2)", "r²SCAN+rVV10": -1.35, "r²SCAN": -1.26, "PBEsol": -1.28, "LDA": -1.39, "HSE06": -1.3}, {"member": "n = 4 (Hf28Ta4O60N4)", "r²SCAN+rVV10": -1.21, "r²SCAN": -1.12, "PBEsol": -1.14, "LDA": -1.25, "HSE06": -1.16}], "agreement": {"margin": 0.015, "all methods": {"on_each_member's_sign": {"agree": 4, "disagree": 0}, "on_each_pair's_order": {"agree": 4, "disagree": 1, "too_close_to_tell": 1}}, "r²SCAN against r²SCAN+rVV10": {"on_each_member's_sign": {"agree": 4, "disagree": 0}, "on_each_pair's_order": {"agree": 4, "disagree": 0, "too_close_to_tell": 2}, "mean_difference": 0.105, "mean_absolute_difference_as_percent_of_the_mean_size": 7.9, "mean_absolute_difference_in_changes_between_members_as_percent_of_their_mean_size": 24.1}, "PBEsol against r²SCAN+rVV10": {"on_each_member's_sign": {"agree": 4, "disagree": 0}, "on_each_pair's_order": {"agree": 5, "disagree": 0, "too_close_to_tell": 1}, "mean_difference": 0.0675, "mean_absolute_difference_as_percent_of_the_mean_size": 5.1, "mean_absolute_difference_in_changes_between_members_as_percent_of_their_mean_size": 5.2}, "LDA against r²SCAN+rVV10": {"on_each_member's_sign": {"agree": 4, "disagree": 0}, "on_each_pair's_order": {"agree": 5, "disagree": 0, "too_close_to_tell": 1}, "mean_difference": -0.0525, "mean_absolute_difference_as_percent_of_the_mean_size": 3.9, "mean_absolute_difference_in_changes_between_members_as_percent_of_their_mean_size": 19.0}, "HSE06 against r²SCAN+rVV10": {"on_each_member's_sign": {"agree": 4, "disagree": 0}, "on_each_pair's_order": {"agree": 4, "disagree": 0, "too_close_to_tell": 2}, "mean_difference": 0.07, "mean_absolute_difference_as_percent_of_the_mean_size": 5.3, "mean_absolute_difference_in_changes_between_members_as_percent_of_their_mean_size": 31.0}}}, {"quantity": "the polar phase's d33 with its plane clamped, in pm/V", "methods_and_checks": ["DFT, for one domain at 0 K, from structures that the learned potential PET-MAD proposed. Each functional has its own relaxations. Signs are for an axis along the polarisation, as counted from the fluorite structure. This quantity wasn't checked against measurements in HfO2 or ZrO2."], "members": [{"member": "n = 0 (Hf32O64)", "r²SCAN+rVV10": -3.42, "r²SCAN": -3.1, "PBEsol": -3.42, "LDA": -3.64, "HSE06": -3.11}, {"member": "n = 1 (Hf31TaO63N)", "r²SCAN+rVV10": -3.3, "r²SCAN": -3.02, "PBEsol": -3.28, "LDA": -3.46, "HSE06": -3.05}, {"member": "n = 2 (Hf30Ta2O62N2)", "r²SCAN+rVV10": -3.25, "r²SCAN": -3.03, "PBEsol": -3.22, "LDA": -3.36, "HSE06": -3.06}, {"member": "n = 4 (Hf28Ta4O60N4)", "r²SCAN+rVV10": -2.84, "r²SCAN": -2.63, "PBEsol": -2.8, "LDA": -2.96, "HSE06": -2.69}], "agreement": {"margin": 0.05, "all methods": {"on_each_member's_sign": {"agree": 4, "disagree": 0}, "on_each_pair's_order": {"agree": 4, "disagree": 0, "too_close_to_tell": 2}}, "r²SCAN against r²SCAN+rVV10": {"on_each_member's_sign": {"agree": 4, "disagree": 0}, "on_each_pair's_order": {"agree": 5, "disagree": 0, "too_close_to_tell": 1}, "mean_difference": 0.257, "mean_absolute_difference_as_percent_of_the_mean_size": 8.0, "mean_absolute_difference_in_changes_between_members_as_percent_of_their_mean_size": 21.8}, "PBEsol against r²SCAN+rVV10": {"on_each_member's_sign": {"agree": 4, "disagree": 0}, "on_each_pair's_order": {"agree": 5, "disagree": 0, "too_close_to_tell": 1}, "mean_difference": 0.0225, "mean_absolute_difference_as_percent_of_the_mean_size": 0.7, "mean_absolute_difference_in_changes_between_members_as_percent_of_their_mean_size": 7.3}, "LDA against r²SCAN+rVV10": {"on_each_member's_sign": {"agree": 4, "disagree": 0}, "on_each_pair's_order": {"agree": 5, "disagree": 0, "too_close_to_tell": 1}, "mean_difference": -0.153, "mean_absolute_difference_as_percent_of_the_mean_size": 4.8, "mean_absolute_difference_in_changes_between_members_as_percent_of_their_mean_size": 20.7}, "HSE06 against r²SCAN+rVV10": {"on_each_member's_sign": {"agree": 4, "disagree": 0}, "on_each_pair's_order": {"agree": 4, "disagree": 0, "too_close_to_tell": 2}, "mean_difference": 0.225, "mean_absolute_difference_as_percent_of_the_mean_size": 7.0, "mean_absolute_difference_in_changes_between_members_as_percent_of_their_mean_size": 30.2}}}, {"quantity": "the tetragonal phase's mean static permittivity", "methods_and_checks": ["DFT, for one domain at 0 K, from structures that the learned potential PET-MAD proposed. Each functional has its own relaxations. Against measurements, the static permittivity of stress-free cells in r²SCAN+rVV10 had errors of −31 to +145% (8 values) in HfO2 and its alloys and −11 to +27% (6 values) in ZrO2 and its alloys."], "members": [{"member": "n = 0 (Hf32O64)", "r²SCAN+rVV10": 79.6, "r²SCAN": 122.1, "PBEsol": 85.4, "LDA": 56.2, "HSE06": 81.3}, {"member": "n = 1 (Hf31TaO63N)", "note": "In r²SCAN+rVV10, r²SCAN, PBEsol and HSE06 the tetragonal cell has distorted with the cell's own period, and only 26 to 48% of the Hf and Zr that could have eight bonds keep them. That can halve its permittivity. The other methods are in a less distorted form. In r²SCAN+rVV10 the tetragonal cell would deform if it were wholly free, so its permittivity is only that of a held cell. The other methods weren't tested for that. The tetragonal phase's atoms moved further after its cell was relaxed, which leaves a stress of 0.9 GPa in r²SCAN+rVV10.", "PBEsol": 29.3, "LDA": 58.0, "HSE06": 26.4}, {"member": "n = 2 (Hf30Ta2O62N2)", "note": "In every method the tetragonal cell has distorted with the cell's own period, and only 27 to 67% of the Hf and Zr that could have eight bonds keep them. That can halve its permittivity.", "r²SCAN+rVV10": 36.4, "r²SCAN": 29.9, "PBEsol": 32.8, "LDA": 39.7, "HSE06": 27.5}, {"member": "n = 4 (Hf28Ta4O60N4)", "note": "In every method the tetragonal cell has distorted with the cell's own period, and only 25 to 57% of the Hf and Zr that could have eight bonds keep them. That can halve its permittivity.", "r²SCAN+rVV10": 31.7, "r²SCAN": 37.3, "PBEsol": 32.7, "LDA": 28.4, "HSE06": 28.6}]}, {"quantity": "the monoclinic phase's mean static permittivity", "methods_and_checks": ["DFT, for one domain at 0 K, from structures that the learned potential PET-MAD proposed. Each functional has its own relaxations. Against measurements, the static permittivity of stress-free cells in r²SCAN+rVV10 had errors of −31 to +145% (8 values) in HfO2 and its alloys and −11 to +27% (6 values) in ZrO2 and its alloys."], "members": [{"member": "n = 0 (Hf32O64)", "r²SCAN+rVV10": 17.3, "r²SCAN": 17.6, "PBEsol": 18.2, "LDA": 17.5, "HSE06": 17.0}, {"member": "n = 1 (Hf31TaO63N)", "r²SCAN+rVV10": 17.7, "r²SCAN": 18.0, "PBEsol": 18.6, "LDA": 17.8, "HSE06": 17.3}, {"member": "n = 2 (Hf30Ta2O62N2)", "r²SCAN+rVV10": 18.0, "r²SCAN": 18.4, "PBEsol": 18.9, "LDA": 18.1, "HSE06": 17.7}, {"member": "n = 4 (Hf28Ta4O60N4)", "r²SCAN+rVV10": 18.8, "r²SCAN": 19.2, "PBEsol": 19.7, "LDA": 18.9, "HSE06": 18.4}], "agreement": {"margin": 0.2, "all methods": {"on_each_member's_sign": {"agree": 4, "disagree": 0}, "on_each_pair's_order": {"agree": 6, "disagree": 0}}, "r²SCAN against r²SCAN+rVV10": {"on_each_member's_sign": {"agree": 4, "disagree": 0}, "on_each_pair's_order": {"agree": 6, "disagree": 0}, "mean_difference": 0.35, "mean_absolute_difference_as_percent_of_the_mean_size": 1.9, "mean_absolute_difference_in_changes_between_members_as_percent_of_their_mean_size": 8.3}, "PBEsol against r²SCAN+rVV10": {"on_each_member's_sign": {"agree": 4, "disagree": 0}, "on_each_pair's_order": {"agree": 6, "disagree": 0}, "mean_difference": 0.9, "mean_absolute_difference_as_percent_of_the_mean_size": 5.0, "mean_absolute_difference_in_changes_between_members_as_percent_of_their_mean_size": 0.0}, "LDA against r²SCAN+rVV10": {"on_each_member's_sign": {"agree": 4, "disagree": 0}, "on_each_pair's_order": {"agree": 6, "disagree": 0}, "mean_difference": 0.125, "mean_absolute_difference_as_percent_of_the_mean_size": 0.7, "mean_absolute_difference_in_changes_between_members_as_percent_of_their_mean_size": 6.3}, "HSE06 against r²SCAN+rVV10": {"on_each_member's_sign": {"agree": 4, "disagree": 0}, "on_each_pair's_order": {"agree": 6, "disagree": 0}, "mean_difference": -0.35, "mean_absolute_difference_as_percent_of_the_mean_size": 1.9, "mean_absolute_difference_in_changes_between_members_as_percent_of_their_mean_size": 8.3}}}]}